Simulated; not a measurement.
{"formula": "BiB3O6", "space_group": "C2", "property": "the electronic and static permittivities, Born charges and optical vibrations at Γ", "method": {"name": "the dielectric response, starting from the crystal as relaxed in r²SCAN", "program": "our DFT code", "run_in": "r²SCAN", "as_run": ["Our DFT code calculated the response to a field and the vibrations at Γ by perturbation theory in r²SCAN, for the relaxed crystal."], "by_quantity": ["birefringence: r²SCAN, of the electrons alone, at long wavelengths; in size", "refractive index: r²SCAN, of the electrons alone, at long wavelengths"], "in_general": "Perturbation theory gives the electronic permittivity and, except in most magnets, the Born charges. Where it can't take the ground state's functional, another stands in. Harmonic vibrations give the ions' part. Against measurements, r²SCAN's electronic permittivity was typically 5% off (HSE06's 2%), at worst 31% high or 66% low, and the top frequency 3%. Across 120 crystals, r²SCAN's static permittivity was typically 4% off below 20, and 21% above. Our DFT code gives the electrons' response and force constants. A repeat uses VASP. Our own scripts take slopes where runs give only forces or Berry phases, impose symmetry and sum rules, find the modes, and apply Gonze and Lee's formulas."}, "notes": ["Our DFT code calculated the response to a field and the vibrations at Γ by perturbation theory in r²SCAN, for the relaxed crystal."], "values": {"electronic_permittivity": 3.31, "static_permittivity": 8.6, "refractive_index": 1.82, "birefringence": 0.166, "lowest_optical_vibration_at_Γ_in_cm⁻¹": 134, "highest_vibration_at_Γ_without_the_longitudinal_shift_in_cm⁻¹": 1476, "highest_vibration_at_Γ_with_the_longitudinal_shift_in_cm⁻¹": 1526}, "structure": {"cell": {"a": 7.09, "b": 5.077, "c": 6.545, "beta": 105.25}, "sites": [["Bi", "2a", 0, 0, 0], ["B", "2b", 0, 0.7144, 0.5], ["B", "4c", 0.2485, 0.5585, 0.3052], ["O", "4c", 0.0927, 0.8894, 0.6829], ["O", "4c", 0.1477, 0.5486, 0.4519], ["O", "4c", 0.2084, 0.7034, 0.1227]], "relaxed_in": "r²SCAN", "starting_structure": "a measured one from the Crystallography Open Database"}, "notes_on_the_results": {"notes": ["Electronic permittivity ε∞, with the ions held: 3.09 along b, and from 3.15 to 3.70 in the plane of a and c, with a mean of 3.31. Well below the gap and above the vibrations, the mean gives a refractive index of 1.820, and the birefringence is 0.166.", "Born charges in e, as means over directions: Bi +4.10 (principal values +3.46, +3.59 and +5.25), B1 +2.85 (principal values +2.60, +2.75 and +3.19), B2 +2.22 (principal values +0.92, +2.73 and +3.02), O1 −2.01 (principal values −2.89, −2.32 and −0.83), O2 −1.75 (principal values −2.99, −1.34 and −0.92), O3 −1.93 (principal values −3.24, −1.84 and −0.73).", "Static permittivity, with the ions free and the cell held: 5.60 along b, and from 7.03 to 13.1 in the plane of a and c, with a mean of 8.57. Of the 5.26 that the ions add to the mean, 1.17 comes from the vibration at 168 cm⁻¹ (kinetic energy 60% O, 30% Bi and 10% B), 1.14 from that at 134 cm⁻¹ (54% O, 31% Bi and 15% B) and 0.83 from that at 140 cm⁻¹ (78% O, 11% Bi and 11% B). The polar vibrations' mean frequency, weighted by what each adds and taken over inverse squares, is 181 cm⁻¹.", "Optical vibrations at Γ, without the longitudinal shift, run from 134 to 1476 cm⁻¹, and number 27. The lowest one's kinetic energy is 54% O, 31% Bi and 15% B, and the highest one's 68% B and 32% O. With the field that a long polar wave brings, the highest frequency in any direction is 1526 cm⁻¹."]}, "run_times": {"this_calculation": ["Our DFT code, r²SCAN DFPT Γ-point phonons, permittivity and Born charges with their ground state (10 atoms, 96 k-points, 256-point k-mesh for the field's response in a reduced basis, 512-point k-mesh for the sum of the electric susceptibility): 96 s on 16 vCPUs (AMD EPYC)."]}}